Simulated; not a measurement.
{"formula": "Hf2Ti4Ge3C3", "space_group": "C2/c", "property": "plasma frequency and Fermi velocity", "method": {"name": "r²SCAN", "program": "The DFT code and BoltzTraP2 26.3.1", "known_error": "In our tests on 28 metals, its plasma frequencies missed the measured ones by 13% in the median and were mostly too high, most of all in the magnets Fe and FeSn, at 1.7 and 2.6 times the measured."}, "notes": ["BoltzTraP2 interpolated the bands from 3588 irreducible k-points. The sums over the Fermi surface are at 300 K, without spin–orbit coupling. The plasma frequency is Drude's, unscreened. All electrons are taken to have one mean free path λ, which isn't calculated. Correlations that make electrons heavier are left out."], "structure": {"cell": {"a": 9.482, "b": 5.472, "c": 13.428, "beta": 103.7}, "sites": [["Hf", "8f", 0.0493, 0.0827, 0.9009], ["Ti", "8f", 0.1124, 0.4156, 0.0863], ["Ti", "8f", 0.2213, 0.4171, 0.4137], ["Ge", "4e", 0, 0.5408, 0.25], ["Ge", "8f", 0.1888, 0.1041, 0.2505], ["C", "4c", 0.25, 0.25, 0], ["C", "8f", 0.0845, 0.2534, 0.5]], "relaxed_in": "r²SCAN", "starting_structure": "a calculated one from the Open Quantum Materials Database"}, "values": {"plasma_frequency_eV": 3.5, "rms_fermi_velocity_1e5_m_per_s": 4.14, "resistivity_times_mean_free_path_1e-16_ohm_m2": 18.4, "lowest_plasma_frequency_eV": 2.72, "highest_plasma_frequency_eV": 3.85, "resistivity_times_mean_free_path_along_best_axis_1e-16_ohm_m2": 15.9, "resistivity_times_mean_free_path_along_worst_axis_1e-16_ohm_m2": 26.2}, "ground_state": {"method": "r²SCAN", "program": "dft", "energy_above_hull_meV_per_atom": 19, "magnetic_order": "none"}, "notes_on_the_results": {"notes": ["The plasma frequency is 3.85 eV along b, 3.82 at 2° from a and 2.72 at 2° from the normal to the ab plane, with a root mean square of 3.50. On their own k-mesh, these sums have 0.39 states per eV and atom at the Fermi level.", "The resistivity times λ is 15.9 × 10⁻¹⁶ Ω m² along b, 16.1 at 2° from a and 26.2 at 2° from the normal to the ab plane, with a harmonic mean of 18.4."]}, "run_times": {"this_property": ["r²SCAN single point with band energies, 13 runs (24 atoms, 147 k-points): from 18 s (bands at 70 k-points) to 2.4 min (bands at 679 k-points) on 16 vCPUs, summing to 19 min.", "BoltzTraP2, band interpolation and Boltzmann transport, 4 runs (24 atoms, 9 bands): from 3 s (70 irreducible k-points) to 10 s (1,357 irreducible k-points) on 4 vCPUs (AMD EPYC), summing to 21 s.", "BoltzTraP2, band interpolation and Boltzmann transport (24 atoms, 9 bands, 3,588 irreducible k-points): 33 s on 32 vCPUs (Intel Xeon).", "Together these used 5.3 vCPU-hours."]}}